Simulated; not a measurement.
{"fragment": "CH2C(C)CH", "formula": "C4H3", "covered_by": "CN*, 4 in the cell, or 3.9 a nm²", "face": "Ru(0001)", "about": "Part of a network of reactions for the thermal atomic layer deposition of Ru on itself. The slab was cut from the crystal at rev-vdW-DF2's lattice (a = 2.711, c = 4.276 Å), and is 6.4 Å thick, with its lowest 50% of atoms held. In rev-vdW-DF2's tests of this slab with Cl, CO and an adatom, a finer k-mesh than the energies' moved an energy of adsorption by up to 0.01 eV (0.5%), a wider cell (where the site was the same) by 0.01 eV (0.6%), and more held layers by 0.07 eV (3.3%), where the percentages are of those energies' mean size.", "method": "Plane-wave PAW DFT in our DFT code. rev-vdW-DF2 made the structures and vibrations, from starts that learned potentials proposed, and r²SCAN+rVV10, optB88-vdW and RPBE are single points on those structures. optB88-vdW is close kin to rev-vdW-DF2, so their agreement shows little. RPBE has no dispersion, so it binds large fragments too weakly, to the slab and to each other. A star marks what is adsorbed. Energies are electronic, with no zero-point energy unless they say so. PET-MAD ran with D3 dispersion. The slab is Ru64, with its lowest 32 atoms held, in a cell of 1.02 nm² by 22.5 Å, with a dipole correction. Its k-mesh is 2×2 shifted for structures and 3×3 shifted for energies, which are extrapolated from a Gaussian smearing of 0.2 eV. Each energy had a search for lower electronic states. rev-vdW-DF2's also tested for a magnet, and the other methods have spin only where it found one. In a bond or a structure the slab's atoms are marked (s) and the layer's (l), and z is from the slab's highest atom under the layer alone. Atoms count as bonded within 1.22 times the sum of their covalent radii plus 0.1 Å, and hollows of different stacking aren't told apart. Wavenumbers are with the slab held still, so by the reduced mass the stretch of a bond to one of its atoms is too low, by up to about half where that atom is much the lighter. The layer is held still too, so the stretch of a heavy atom's bond to one of its light atoms can be several times too low. The layer's copies are spectators, and whatever the equation names is added to them. Every structure has that same count, which stay whole on the slab but are arranged anew, and its energy is taken against the layer alone, as its own search arranged it, which needn't be the lowest way. What is added can squeeze the spectators into the rest of a small cell, which can cost more than on a wide face at this coverage. Only a metal atom that is added, bare or in a complex, may bond to spectators, and not if one of its ligands is their like. Any other bond to one counts as another species, and so as another step. Whether such a layer would form, or last at a process's temperature, isn't tested here.", "the_layer_alone_in_rev-vdW-DF2": {"copies_by_their_bonds": {"C to 3 Ru; N to 2 Ru": 4}}, "known_errors": ["Against 9 binding energies of H, O and small molecules on Ru, Rh and Ir, derived from measurements, the mean absolute error was 0.33 eV (29% of the mean size) in rev-vdW-DF2, 0.49 (43%) in r²SCAN+rVV10, 0.33 (29%) in optB88-vdW and 0.29 (25%) in RPBE. In rev-vdW-DF2, all of them were too strong. RPBE's error is mostly that of NH₃ and two alkanes, which it binds too weakly or not at all. In rev-vdW-DF2, 7 differences between them of over 0.2 eV (0.61 on average) were 25% off, and 100% had the right sign. So rev-vdW-DF2 missed our pass mark (0.2 eV and 25%, with differences under 50% off and 85% right in sign). Trends between faces are barely tested. No measured case had a halogen, a precursor or a large ligand, or was on Mo or a compound.", "That check is of clean faces. Among spectators only two values were checked, water's binding among O on Ru and CO's barrier to burning among O on Rh (with 0.44 of a layer, against the measured 0.5), and the mean absolute error was 0.18 eV (20% of the mean size) in rev-vdW-DF2, 0.33 (37%) in r²SCAN+rVV10, 0.18 (21%) in optB88-vdW and 0.27 (30%) in RPBE. These are too few for a pass.", "A lower arrangement may exist. A fragment that is no step's reactant has seldom had such a start.", "Of 161 random states and tops on covered faces, a search twice as long from another seed found one lower by over 0.1 eV for 29 (18%), by 1.12 eV at most, and only a higher one for 25. It found one for 1 of the 2 that had none.", "In 14 random cases with no spin in the narrower cells, VASP's r²SCAN+rVV10 gave the saddles' heights over their two ends within 0.008 eV of this program's on average (1.0% of their mean size), and 0.04 eV at worst."], "search": "The learned potential PET-MAD relaxed 56 starts, and then 32 changes to the lowest. Some were set aside, as it broke up (9 starts); it bonded to a spectator (1 start); a spectator broke up (1 start). Another learned potential relaxed the lowest again. DFT relaxed 5 of the proposed structures.", "reaction": "4 CH4(g) → CH2C(C)CH* + 6.5 H2(g)", "its_energy_eV": {"covered": {"rev-vdW-DF2": 4.48, "r²SCAN+rVV10": 4.98, "optB88-vdW": 4.53, "RPBE": 6.07, "range": "1.59 eV, 32% of their mean size (0.50 eV without RPBE)", "signs": "agree"}, "clean": {"rev-vdW-DF2": 3.92, "r²SCAN+rVV10": 4.31, "optB88-vdW": 4.07, "RPBE": 5.41}}, "rise_from_the_clean_face_eV": {"rev-vdW-DF2": 0.56, "r²SCAN+rVV10": 0.68, "optB88-vdW": 0.46, "RPBE": 0.66, "range": "0.22 eV, 37% of their mean size (0.22 eV without RPBE)", "signs": "agree"}, "in_rev-vdW-DF2": {"bonded": "C to 3 Ru; C to 1 Ru (×2); C to 2 Ru", "bonded_on_the_clean_face": "C to 3 Ru; C to 1 Ru (×2); C to 2 Ru", "bonds_to_the_slab_Å": {"C1–Ru(s)": [1.94, 2.03, 2.16], "C2–Ru(s)": [2.21], "C3–Ru(s)": [2.06, 2.19], "C5–Ru(s)": [2.32]}, "own_bonds_Å": {"C1–C2": 1.44, "C2–C3": 1.49, "C3–H4": 1.1, "C2–C5": 1.41, "C5–H6": 1.09, "C5–H7": 1.09}, "bader_charge_e": -0.69, "bader_charges_e": {"C1": -0.5, "C2": -0.02, "C3": -0.32, "H4": 0.1, "C5": -0.11, "H6": 0.08, "H7": 0.08}, "work_function_eV": {"the_layer_alone": 6.03, "with_it": 5.79}, "wavenumbers_cm-1": "167 221 282 310 390 487 512 534 617 647 735 860 899 990 1053 1208 1322 1434 3019 3047 3145", "to_the_nearest_spectators_Å": ["H7–C(l) 2.83", "H4–N(l) 2.84", "H6–C(l) 3.14"], "structure_Å": "C1 0.00 0.00 1.23; C2 -1.21 0.15 1.99; C3 -1.64 1.54 1.68; H4 -1.68 2.30 2.47; C5 -1.95 -0.99 2.36; H6 -1.41 -1.89 2.67; H7 -2.98 -0.88 2.71; Ru(s) -1.60 -0.86 0.07; Ru(s) 1.25 -0.85 0.02; Ru(s) -0.18 1.65 0.05; Ru(s) -2.83 1.55 0.00; C(l) -5.39 -0.13 1.44; N(l) -2.20 5.05 1.98; C(l) -0.11 -4.47 1.45"}, "run_times": ["a search for a fragment's layers with the learned potential PET-MAD (92 atoms): 2,597 s on 16 vCPUs (AMD EPYC).", "anneals by molecular dynamics, and relaxations with a learned potential, and not DFT (72 atoms): 76 s on one shared H100.", "relaxations with a learned potential, and not DFT, 2 runs (72 to 79 atoms): 1 to 2 s each on one shared H100.", "rev-vdW-DF2 relaxation of a slab in our DFT code, 9 runs (72 to 79 atoms): 41 to 116 s each on 16 vCPUs (AMD EPYC, Intel Xeon).", "rev-vdW-DF2 single point on a slab in our DFT code, with a search for lower electronic states, 3 runs (72 to 79 atoms): 35 to 392 s each on 16 vCPUs (AMD EPYC, Intel Xeon).", "a search for a fragment's poses with the learned potential PET-MAD (71 atoms): 126 s on 16 vCPUs (AMD EPYC).", "a search for a fragment's poses among spectators with the learned potential PET-MAD (79 atoms): 596 s on 16 vCPUs (Intel Xeon).", "r²SCAN+rVV10 single point on a slab in our DFT code, with a search for lower electronic states, 2 runs (72 to 79 atoms): 113 to 359 s each on 16 vCPUs (AMD EPYC, Intel Xeon).", "optB88-vdW single point on a slab in our DFT code, with a search for lower electronic states, 2 runs (72 to 79 atoms): 60 to 119 s each on 16 vCPUs (AMD EPYC, Intel Xeon).", "RPBE single point on a slab in our DFT code, with a search for lower electronic states, 2 runs (72 to 79 atoms): 32 to 52 s each on 16 vCPUs (AMD EPYC).", "rev-vdW-DF2 force constants of an adsorbate by finite differences in our DFT code, 2 runs (79 atoms): 304 to 863 s each on 16 vCPUs (AMD EPYC, Intel Xeon)."]}